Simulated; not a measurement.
{"formula": "Sc3Ge2", "space_group": "R-3", "property": "electric field gradients and quadrupole couplings", "method": {"name": "r²SCAN", "program": "dft", "known_error": "In our tests on 74 crystals, 83 quadrupole couplings of various elements lay typically 10% from the measured ones, and within 25% four times in five, though small ones can be far off."}, "notes": ["The gradients are for atoms at rest. Vzz is the tensor's principal value of largest size. A coupling is the size of eQVzz/h, for the isotope's tabulated quadrupole moment Q (Stone, IAEA, INDC(NDS)-0833, 2021). A site's number counts its element's sites in the structure's order."], "caution": "Some of these results are doubtful; see the notes after them.", "values": {"sites": {"Sc1": {"Vzz_1e21_V_per_m2": -0.44, "asymmetry": 0.0, "Vzz_axis": "along c (towards a neighbouring Sc)", "isotope": "45Sc", "quadrupole_coupling_size_MHz": 2.33, "highest_NQR_line_MHz": 0.5}, "Sc2": {"Vzz_1e21_V_per_m2": 0.92, "asymmetry": 0.0, "Vzz_axis": "along c (towards a neighbouring Sc)", "isotope": "45Sc", "quadrupole_coupling_size_MHz": 4.89, "highest_NQR_line_MHz": 1.05}, "Sc3": {"Vzz_1e21_V_per_m2": -2.2, "asymmetry": 0.53, "Vzz_axis": "at right angles to c (towards a neighbouring Ge)", "isotope": "45Sc", "quadrupole_coupling_size_MHz": 11.7, "highest_NQR_line_MHz": 2.43}, "Ge": {"Vzz_1e21_V_per_m2": 5.74, "asymmetry": 0.33, "isotope": "73Ge", "quadrupole_coupling_size_MHz": 27.2, "highest_NQR_line_MHz": 4.49}}}, "structure": {"cell": {"a": 8.046, "c": 16.791}, "sites": [["Sc", "3a", 0, 0, 0], ["Sc", "6c", 0, 0, 0.1808], ["Sc", "18f", 0.0011, 0.2581, 0.4129], ["Ge", "18f", 0.0116, 0.3925, 0.579]], "relaxed_in": "r²SCAN", "starting_structure": "a calculated one from the Open Quantum Materials Database"}, "ground_state": {"method": "r²SCAN", "program": "dft", "energy_above_hull_meV_per_atom": 76, "magnetic_order": "none"}, "notes_on_the_results": {"notes": ["At Ge, a coarser mesh of k-points may change the gradient by up to a quarter, or by 0.04 × 10²¹ V/m² where it is small."]}, "run_times": {"this_property": ["r²SCAN single point with electric field gradients, 2 runs (15 atoms): 12 s (324 k-points) and 26 s (640 k-points) on 16 vCPUs."]}}